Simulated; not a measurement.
{"formula": "Hf2(PO4)2(SO4)", "space_group": "Cc", "property": "dielectric response", "method": {"name": "r²SCAN perturbation theory, at 0 K", "program": "dft", "known_error": "In our tests against measurements, in r²SCAN, electronic permittivities under 5, in transition metals' compounds, were typically 10% off (4 crystals), and static ones under 20 were 4% off (85, mostly measured at room temperature)."}, "notes": ["The indices and the reflectance, at normal incidence, hold well below the gap and above the vibrations, and the polarisability is by Clausius and Mossotti's relation. A single permittivity is a mean over directions, and the single index and the reflectance follow from the mean electronic permittivity. The principal indices are listed lowest first, and the birefringence is their spread.", "Tensors have x along a and y in the plane of a and b, and a Born tensor is that of the atom at its site's listed position, with a row for each direction of the field. An element's sites are numbered in the structure's order.", "The listed frequencies are harmonic, at Γ and transverse, with each degenerate set given once. Stability away from Γ wasn't calculated.", "The static permittivity is for a cell that keeps its shape, so it leaves out any part from a piezoelectric strain.", "The values leave out spin–orbit coupling.", "The remaining notes are on the crystal's structure and ground state.", "The gap in r²SCAN is typically 20 to 30% too narrow, by our tests."], "structure": {"cell": {"a": 15.363, "b": 8.843, "c": 9.178, "beta": 124.27}, "sites": [["Hf", "4a", 0, 0.2397, 0], ["Hf", "4a", 0.2163, 0.2516, 0.6455], ["P", "4a", 0.1081, 0.0335, 0.8229], ["P", "4a", 0.2479, 0.3921, 0.3245], ["S", "4a", 0.4642, 0.1054, 0.8215], ["O", "4a", 0.0383, 0.1346, 0.8528], ["O", "4a", 0.0341, 0.0641, 0.1603], ["O", "4a", 0.0578, 0.3263, 0.4772], ["O", "4a", 0.1481, 0.3238, 0.1642], ["O", "4a", 0.1771, 0.0674, 0.483], ["O", "4a", 0.1761, 0.1324, 0.7888], ["O", "4a", 0.2485, 0.3671, 0.49], ["O", "4a", 0.2497, 0.4378, 0.7953], ["O", "4a", 0.3451, 0.3168, 0.3492], ["O", "4a", 0.3718, 0.1765, 0.804], ["O", "4a", 0.4614, 0.0576, 0.3474], ["O", "4a", 0.4623, 0.1299, 0.6622]], "relaxed_in": "r²SCAN", "starting_structure": "a calculated one from the Materials Project"}, "values": {"static_permittivity": 7.48, "electronic_permittivity": 2.69, "ionic_permittivity": 4.79, "refractive_index": 1.64, "principal_refractive_indices": [1.625, 1.648, 1.649], "birefringence": 0.024, "reflectance_below_the_gap": 0.059, "electronic_polarisability_Å3_per_formula_unit": 22.2, "static_permittivity_tensor": [[7.64, 0, -0.01], [0, 7.46, 0], [-0.01, 0, 7.34]], "electronic_permittivity_tensor": [[2.72, 0, -0.01], [0, 2.71, 0], [-0.01, 0, 2.64]], "born_charges_e": [{"site": "Hf1", "mean": 5.43, "tensor": [[5.6, -0.06, 0.17], [0.21, 5.34, 0.04], [0.05, 0.02, 5.35]]}, {"site": "Hf2", "mean": 5.53, "tensor": [[5.49, 0.23, -0.15], [-0.06, 5.71, 0.08], [-0.24, 0.03, 5.41]]}, {"site": "P1", "mean": 4.37, "tensor": [[4.22, -0.05, -0.53], [0.08, 4.72, -0.03], [-1.1, 0.06, 4.18]]}, {"site": "P2", "mean": 4.39, "tensor": [[4.66, 0.21, 0.14], [0.41, 4.34, -0.35], [0.59, -1.03, 4.16]]}, {"site": "S", "mean": 4.33, "tensor": [[4.58, 0.12, 0.19], [0.18, 4.36, -0.29], [0.61, -0.86, 4.06]]}, {"site": "O1", "mean": -2.15, "tensor": [[-2.78, 1.26, 0.96], [1.3, -2.04, -0.63], [1.26, -0.77, -1.63]]}, {"site": "O2", "mean": -2.01, "tensor": [[-1.09, -0.02, 0.08], [0.02, -2.47, 1.37], [0.11, 1.3, -2.48]]}, {"site": "O3", "mean": -1.8, "tensor": [[-1.88, 0.63, -1.18], [0.59, -1.3, 0.65], [-1.06, 0.56, -2.21]]}, {"site": "O4", "mean": -2.05, "tensor": [[-2.13, -0.7, -1.19], [-0.77, -1.58, -0.76], [-1.15, -0.59, -2.43]]}, {"site": "O5", "mean": -2.01, "tensor": [[-1.11, -0.03, 0.03], [0, -2.54, -1.35], [0.1, -1.24, -2.38]]}, {"site": "O6", "mean": -2.15, "tensor": [[-2.71, -1.27, 0.9], [-1.33, -2.13, 0.69], [1.13, 0.75, -1.61]]}, {"site": "O7", "mean": -2.04, "tensor": [[-2.25, -0.64, 1.2], [-0.62, -1.45, 0.71], [1.03, 0.75, -2.43]]}, {"site": "O8", "mean": -2.17, "tensor": [[-1.18, 0.47, 0.15], [0.44, -3.69, -1.14], [0.1, -1.4, -1.64]]}, {"site": "O9", "mean": -2.15, "tensor": [[-3.45, 0.86, -1.03], [0.75, -1.38, 0.36], [-1.22, 0.55, -1.61]]}, {"site": "O10", "mean": -1.93, "tensor": [[-3.13, 0.95, -0.84], [0.9, -1.31, 0.38], [-1.11, 0.58, -1.34]]}, {"site": "O11", "mean": -1.89, "tensor": [[-0.98, 0.33, 0.08], [0.34, -3.38, -0.91], [0.04, -1.16, -1.3]]}, {"site": "O12", "mean": -1.71, "tensor": [[-1.85, -0.49, 1.03], [-0.51, -1.2, 0.61], [0.87, 0.58, -2.08]]}], "infrared_active_frequencies_cm-1": [40, 42, 49, 89, 90, 97, 103, 105, 110, 112, 114, 127, 128, 131, 134, 135, 135, 142, 148, 167, 168, 177, 182, 188, 199, 209, 209, 210, 213, 217, 221, 223, 224, 240, 242, 273, 275, 280, 297, 297, 303, 318, 322, 328, 362, 381, 392, 406, 407, 412, 420, 423, 425, 439, 439, 447, 451, 554, 569, 570, 572, 576, 577, 585, 588, 599, 601, 610, 611, 629, 635, 645, 647, 663, 669, 1014, 1024, 1025, 1025, 1027, 1032, 1034, 1037, 1055, 1077, 1079, 1081, 1089, 1090, 1093, 1098, 1101, 1114, 1117, 1147, 1148, 1246, 1261, 1270], "permittivity_that_each_adds": [0.0, 0.01, 0.0, 0.01, 0.0, 0.0, 0.01, 0.0, 0.0, 0.0, 0.0, 0.08, 0.03, 0.04, 0.02, 0.03, 0.04, 0.02, 0.14, 0.0, 0.01, 0.04, 0.04, 0.24, 0.06, 0.17, 0.18, 0.43, 0.06, 0.05, 0.1, 0.06, 0.02, 0.16, 0.03, 0.12, 0.42, 0.16, 0.36, 0.2, 0.01, 0.13, 0.26, 0.01, 0.01, 0.04, 0.02, 0.0, 0.0, 0.0, 0.0, 0.0, 0.0, 0.0, 0.0, 0.0, 0.0, 0.0, 0.0, 0.0, 0.0, 0.0, 0.0, 0.0, 0.0, 0.0, 0.0, 0.0, 0.0, 0.02, 0.0, 0.01, 0.0, 0.01, 0.0, 0.12, 0.0, 0.16, 0.13, 0.1, 0.04, 0.05, 0.02, 0.03, 0.0, 0.0, 0.01, 0.0, 0.07, 0.0, 0.02, 0.05, 0.03, 0.0, 0.01, 0.04, 0.01, 0.0, 0.0], "other_optical_frequencies_cm-1": [], "highest_polar_longitudinal_frequency_cm-1": 1278}, "ground_state": {"method": "r²SCAN", "program": "dft", "energy_above_hull_meV_per_atom": 0, "magnetic_order": "none"}, "notes_on_the_results": {"notes": ["Of the 4.79 that the ions add to the mean permittivity, 0.43 comes from the vibration at 210 cm⁻¹ (kinetic energy 76% O and 19% Hf) and 0.42 from that at 275 cm⁻¹ (79% O and 13% Hf). The lowest vibration that adds 0.1 or more is at 148 cm⁻¹ (66% O, 23% P and 10% Hf), and adds 0.14. The polar vibrations' mean frequency, weighted by what each adds and taken over inverse squares, is 244 cm⁻¹. That leaves out those under 127 cm⁻¹, which together add only 0.03.", "The lowest optical vibration's kinetic energy is 96% O, and the highest one's 64% O, 22% S and 14% P."]}, "run_times": {"this_property": ["r²SCAN DFPT Γ-point phonons, permittivity and Born charges with their ground state (34 atoms, 3×3×3 k-mesh, further k-points of its own for the field's response): 3.8 min on 16 vCPUs (Intel Xeon)."]}}